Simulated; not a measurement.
{"title": "PH₃(g) → PH₂* + H*, at the two atoms of one dimer (bare Si and bare Si) on Si(001)-2×1, strained by −1.5% in its plane", "sort": "dissociative adsorption", "process": "epitaxy on Si from the vapour, or its doping, pretreatment or contamination", "equation": "PH₃(g) → PH₂* + H*", "surface": "Si(001)-2×1, strained by −1.5% in its plane: rows of dimers, eight to a cell. It is clean. The site is the two atoms of one dimer (Si and Si), which are bare. In the equation, * marks a group on the surface.", "molecules": ["phosphine"], "series": [{"series": "dissociative adsorption, as the strain changes (reaction: PH₃(g) → PH₂* + H*; crystal: Si; face: (001)-2×1; cover of the other sites: none; at the two atoms of one dimer (bare Si and bare Si))", "what_changes": "the strain", "here": "strained by −1.5% in its plane"}, {"series": "dissociative adsorption, as the reaction changes (crystal: Si; face: (001)-2×1; cover of the other sites: none; strain: strained by −1.5% in its plane; at the two atoms of one dimer (bare Si and bare Si))", "what_changes": "the reaction", "here": "PH₃(g) → PH₂* + H*"}, {"series": "dissociative adsorption, as the crystal changes (reaction: PH₃(g) → PH₂* + H*; face: (001)-2×1; cover of the other sites: none; site: the two atoms of one dimer; strain: strained by −1.5% in its plane)", "what_changes": "the crystal", "here": "Si, at the two atoms of one dimer (bare Si and bare Si)"}], "method": {"slab": "The slab has 7 atomic layers, and was built, before its strain, at the bulk's r²SCAN+rVV10 lattice constants. Its lowest two layers are held, as is the underside's ending of H. The top's reconstruction and cover were chosen, and weren't tested against others. For this record DFT relaxed all but the 64 held atoms of the slab's 144 (Si₁₁₂H₃₂), in a periodic cell of 15.14 by 15.14 Å at 90° (2.29 nm²) that is 25 Å high.", "dft": "Plane-wave PAW DFT in our DFT code, with a cutoff of 510 eV (around which the plane waves fade out), the single k-point (0.25, 0.25), Gaussian smearing of 0.02 eV and a dipole correction. Each gas is one molecule in a box, at the same cutoff. Structures were converged on r²SCAN+rVV10's own forces, to 0.03 eV/Å unless a doubt says otherwise, by our optimiser, in which a learned potential only chooses the next point. Each energy is then a single point with a search for lower electronic states, magnetic ones included. The values in HSE06-D3(BJ), rev-vdW-DF2 and RPBE are such single points on r²SCAN+rVV10's structures, and not those methods' own minima or saddles. RPBE has no dispersion term, so can put a state that dispersion binds, as it does a large adsorbed molecule, far too high.", "search": "Paths were searched with the potential PET-MAD (PET-MAD-S 1.6, learned from r²SCAN without spin), with D3(BJ) added. From 2 choices of reacting atoms it relaxed 210 poses with the bonds half made, tried to climb from 21 of them to saddles, and drove the bonds from 20 other starts, and found 37 paths, repeats included. Some of those tries were on this slab with its other bare atoms of group IV capped by H, since the potential can let them catch the fragments. A saddle from there was only a first guess on the bare slab. 4 of the lowest paths were then tried in DFT. The record gives one that runs downhill from the gas if there is one, and otherwise the lowest, preferring those without side reactions. Each saddle has a negative curvature in DFT, and was followed down on both sides. A lower path, or another reaction altogether, may exist. Any barrier between the gas and the path's start wasn't searched for in DFT.", "zero_point_terms": "They are harmonic, from the vibrations of 10 atoms at and around the reacting bonds, with all the others held. Each is for r²SCAN+rVV10's own states, and needn't suit a method whose value is between others.", "warnings": "The optimiser's points go through the program's interface for dynamics, which can warn of a trajectory's energy whenever the search jumps to an unrelated structure. A real change of electronic state at a given structure shows against its single point, and is then listed as a doubt."}, "known_errors": ["This sort of step missed our check against measurements. Against 3 measured activation energies of hydrides' and HCl's sticking on Si(001) and Ge(001), with zero-point terms added and the lowest of our mechanisms for each, r²SCAN+rVV10 was off by 0.33 eV on average (98% of their mean size), and too low in each. On the same structures the error was 0.26 eV (77%) in HSE06-D3(BJ), 0.21 eV (62%) in rev-vdW-DF2, 0.19 eV (57%) in RPBE. An apparent activation energy of sticking is only a rough measure of the saddle's energy from the gas.", "In 94 random steps of this kind, a second search with two to four times the tries found a path more than 0.1 eV lower, or one with no barrier, in 6, where barriers averaged 1.0 eV. Six slower ones hadn't ended, and neither search can find a mechanism that wasn't among its routes.", "On our structures, mostly of non-metals, VASP's single points repeated 133 of r²SCAN+rVV10's barriers to 0.008 eV on average (1% of their mean size), and 159 reaction energies to 0.012 eV (1%). A finer k-mesh moved such values by under 0.01 eV on average (under 1%), and by 0.17 eV at most.", "Energies are electronic ones, extrapolated to no smearing, with no zero-point, thermal or entropy terms and no spin–orbit coupling. They hold for this slab and coverage, and the slab's size wasn't varied for this case."], "reacting_bonds": {"site_and_mechanism": "PH₂ goes to a surface Si atom and H to the other", "bonds_to_form": ["P145–Si11", "H146–Si12"], "bonds_to_break": ["P145–H146"]}, "outcome": "One saddle was found on the path.", "values": [{"quantity": "barrier", "definition": "The energy of the saddle less that of the path's start.", "eV": {"r²SCAN+rVV10": 0.74, "HSE06-D3(BJ)": 0.84, "rev-vdW-DF2": 0.72, "RPBE": 0.68}, "agreement": "The slab's 3 methods with dispersion span 0.12 eV, or 16% of r²SCAN+rVV10's value.", "zero_point_term_to_add_eV": {"r²SCAN+rVV10": -0.1}}, {"quantity": "saddle's energy from the gas", "definition": "The energy of the saddle less that of the reactants apart. It's negative where the saddle lies below the gas's level.", "eV": {"r²SCAN+rVV10": -0.56, "HSE06-D3(BJ)": -0.6, "rev-vdW-DF2": -0.42, "RPBE": -0.01}, "agreement": "The slab's 3 methods with dispersion agree on the sign, and span 0.18 eV, or 32% of r²SCAN+rVV10's value.", "zero_point_term_to_add_eV": {"r²SCAN+rVV10": 0.0}}, {"quantity": "reverse barrier", "definition": "The energy of the saddle less that of the path's end.", "eV": {"r²SCAN+rVV10": 1.8, "HSE06-D3(BJ)": 1.8, "rev-vdW-DF2": 1.69, "RPBE": 1.69}, "agreement": "The slab's 3 methods with dispersion span 0.11 eV, or 6% of r²SCAN+rVV10's value.", "zero_point_term_to_add_eV": {"r²SCAN+rVV10": -0.06}}, {"quantity": "adsorption energy", "definition": "The energy of the path's start less that of the reactants apart. It's negative where the gas binds. In that state Si11–P145 formed already, though none of the step's bonds has parted. Only places near the reacting sites were searched.", "eV": {"r²SCAN+rVV10": -1.3, "HSE06-D3(BJ)": -1.45, "rev-vdW-DF2": -1.14, "RPBE": -0.69}, "agreement": "The slab's 3 methods with dispersion agree on the sign, and span 0.31 eV, or 24% of r²SCAN+rVV10's value. RPBE, without dispersion, has the same sign as r²SCAN+rVV10.", "zero_point_term_to_add_eV": {"r²SCAN+rVV10": 0.1}}, {"quantity": "reaction energy", "definition": "The energy of the path's end less that of the reactants apart. It's negative where the step releases energy. The product is the minimum in which this path ends, and may not be the lowest.", "eV": {"r²SCAN+rVV10": -2.35, "HSE06-D3(BJ)": -2.4, "rev-vdW-DF2": -2.11, "RPBE": -1.7}, "agreement": "The slab's 3 methods with dispersion agree on the sign, and span 0.29 eV, or 12% of r²SCAN+rVV10's value. RPBE, without dispersion, has the same sign as r²SCAN+rVV10.", "zero_point_term_to_add_eV": {"r²SCAN+rVV10": 0.06}}], "rate_constants": {"about": "log₁₀ of rates in s⁻¹ over one saddle at one site, by harmonic transition-state theory. Each takes its method's energies, and r²SCAN+rVV10's quantum vibrations of the atoms that the zero-point terms cover, with those under 50 cm⁻¹ raised to that. The spread is that of the methods with dispersion. It isn't the whole error, since tunnelling, other paths, anharmonic motion and the other atoms' entropy are left out. None is given where a barrier is too low for the theory, or from a molecule that the method binds by under 3kT. They haven't been checked against measurements, and aren't rates of growth or etching.", "tables": [{"of": "From the gas over the saddle. It's for a free site and an ideal gas at 1 Torr, and holds while adsorbed molecules mostly desorb again. None is given where they would mostly fill the site.", "rates": [{"celsius": 600, "log10_per_second": {"r²SCAN+rVV10": null, "HSE06-D3(BJ)": null, "rev-vdW-DF2": 4.5, "RPBE": 2.1}}, {"celsius": 800, "log10_per_second": {"r²SCAN+rVV10": null, "HSE06-D3(BJ)": null, "rev-vdW-DF2": 4.1, "RPBE": 2.2}}, {"celsius": 1000, "log10_per_second": {"r²SCAN+rVV10": 4.5, "HSE06-D3(BJ)": 4.7, "rev-vdW-DF2": 3.9, "RPBE": 2.3}, "spread_in_decades": 0.8}]}, {"of": "From the path's start over the saddle. The molecule can desorb instead, so this doesn't rank gases by how readily they react.", "rates": [{"celsius": 400, "log10_per_second": {"r²SCAN+rVV10": 7.6, "HSE06-D3(BJ)": 6.8, "rev-vdW-DF2": 7.8, "RPBE": 8.0}, "spread_in_decades": 1.0}, {"celsius": 600, "log10_per_second": {"r²SCAN+rVV10": 8.7, "HSE06-D3(BJ)": 8.2, "rev-vdW-DF2": 8.9, "RPBE": 9.1}, "spread_in_decades": 0.7}, {"celsius": 800, "log10_per_second": {"r²SCAN+rVV10": 9.5, "HSE06-D3(BJ)": 9.0, "rev-vdW-DF2": 9.6, "RPBE": 9.8}, "spread_in_decades": 0.6}, {"celsius": 1000, "log10_per_second": {"r²SCAN+rVV10": 10.0, "HSE06-D3(BJ)": 9.6, "rev-vdW-DF2": 10.1, "RPBE": 10.2}, "spread_in_decades": 0.5}]}, {"of": "Backwards from the path's end over the saddle.", "rates": [{"celsius": 400, "log10_per_second": {"r²SCAN+rVV10": -0.3, "HSE06-D3(BJ)": -0.3, "rev-vdW-DF2": 0.5, "RPBE": 0.5}, "spread_in_decades": 0.8}, {"celsius": 600, "log10_per_second": {"r²SCAN+rVV10": 2.7, "HSE06-D3(BJ)": 2.7, "rev-vdW-DF2": 3.3, "RPBE": 3.3}, "spread_in_decades": 0.6}, {"celsius": 800, "log10_per_second": {"r²SCAN+rVV10": 4.6, "HSE06-D3(BJ)": 4.6, "rev-vdW-DF2": 5.1, "RPBE": 5.1}, "spread_in_decades": 0.5}, {"celsius": 1000, "log10_per_second": {"r²SCAN+rVV10": 5.9, "HSE06-D3(BJ)": 5.9, "rev-vdW-DF2": 6.3, "RPBE": 6.3}, "spread_in_decades": 0.4}]}]}, "notes": ["HSE06-D3(BJ)'s values are less sure, since the program warned of the surface before the step, the path's start, the saddle and the path's end (dispersion reference change)."], "states": {"about": "All of these are r²SCAN+rVV10's, unless a key names another method. An atom's number is its place in the cell, and a bonded neighbour is any atom within about 1.3 times the sum of the covalent radii, which at a saddle can be a mere contact. Energies count from the surface before the step, with any arriving gas far away. An imaginary wavenumber is from DFT's curvature along a direction that the optimiser's model gave, so its size is a lower limit. Stiff vibrations are the harmonic ones above 1300 cm⁻¹, of the atoms around the reacting bonds alone. Bader's charges are left out where their basins were doubtful, and on a slab with covalent bonds between like atoms, where their signs can mislead. Löwdin's are on another scale, and are too positive by the electrons that their orbitals miss, as their mean shows. A slab's gap and edges are those of the whole thin slab at its k-points, surface states and underside included, so they aren't the material's own. Those points omit Γ, so they can overstate even the slab's gap, and serve only to compare states. Where a molecule has no bound empty level, its LUMO is a state of its box. The dipole is the whole cell's, and is positive where its positive end is on top.", "in_order": [{"state": "the surface before the step", "is": "a minimum", "bonded_neighbours_Å": {"Si11": "Si27 2.32, Si23 2.32, Si12 2.34", "Si12": "Si11 2.34, Si24 2.38, Si28 2.38"}, "loewdin_charges_e": {"Si11": 0.25, "Si12": -0.12, "mean of all atoms": 0.04}, "gap_eV": {"r²SCAN+rVV10": 0.74, "HSE06-D3(BJ)": 1.13}, "band_edges_from_the_vacuum_eV": {"r²SCAN+rVV10": {"highest_filled": -5.41, "lowest_empty": -4.67}, "HSE06-D3(BJ)": {"highest_filled": -5.58, "lowest_empty": -4.45}}, "dipole_e_Å": -0.3}, {"state": "the arriving gas", "is": "a molecule of PH₃", "lengths_Å": {"P145–H146": 1.42}, "stiff_vibrations_per_cm": [2395, 2403, 2405], "bonded_neighbours_Å": {"P145": "H146 1.42, H147 1.42, H148 1.42", "H146": "P145 1.42"}, "loewdin_charges_e": {"P145": 0.06, "H146": 0.04, "mean of all atoms": 0.05}, "homo_lumo_gap_eV": {"r²SCAN+rVV10": 6.77, "HSE06-D3(BJ)": 6.92}}, {"state": "the path's start", "is": "a minimum", "energy_eV": -1.3, "lengths_Å": {"P145–Si11": 2.29, "H146–Si12": 4.09, "P145–H146": 1.41}, "stiff_vibrations_per_cm": [2355, 2459, 2473], "bonded_neighbours_Å": {"Si11": "P145 2.29, Si23 2.35, Si27 2.35, Si12 2.42", "Si12": "Si28 2.39, Si24 2.39, Si11 2.42", "P145": "H148 1.41, H146 1.41, H147 1.42, Si11 2.29", "H146": "P145 1.41"}, "loewdin_charges_e": {"Si11": 0.11, "Si12": -0.19, "P145": 0.47, "H146": 0.08, "mean of all atoms": 0.04}, "gap_eV": {"r²SCAN+rVV10": 0.77, "HSE06-D3(BJ)": 1.15}, "dipole_e_Å": 0.2}, {"state": "the saddle", "is": "a saddle", "energy_eV": -0.56, "lengths_Å": {"P145–Si11": 2.28, "H146–Si12": 2.03, "P145–H146": 1.58}, "angles_deg": {"H146–P145–Si11": 87, "P145–H146–Si12": 115}, "imaginary_wavenumber_per_cm": 926, "stiff_vibrations_per_cm": [1458, 2306, 2441], "bonded_neighbours_Å": {"Si11": "P145 2.28, Si27 2.33, Si23 2.33, Si12 2.41", "Si12": "Si28 2.36, Si24 2.36, Si11 2.41", "P145": "H148 1.41, H147 1.43, H146 1.58, Si11 2.28", "H146": "P145 1.58"}, "loewdin_charges_e": {"Si11": 0.1, "Si12": -0.13, "P145": 0.28, "H146": 0.06, "mean of all atoms": 0.04}, "gap_eV": {"r²SCAN+rVV10": 0.77, "HSE06-D3(BJ)": 1.16}, "dipole_e_Å": 0.09}, {"state": "the path's end", "is": "a minimum", "energy_eV": -2.35, "lengths_Å": {"P145–Si11": 2.27, "H146–Si12": 1.49, "P145–H146": 3.82}, "stiff_vibrations_per_cm": [2167, 2334, 2355], "bonded_neighbours_Å": {"Si11": "P145 2.27, Si23 2.35, Si27 2.35, Si12 2.40", "Si12": "H146 1.49, Si28 2.35, Si24 2.35, Si11 2.40", "P145": "H148 1.42, H147 1.43, Si11 2.27", "H146": "Si12 1.49"}, "loewdin_charges_e": {"Si11": 0.14, "Si12": 0.17, "P145": 0.0, "H146": -0.04, "mean of all atoms": 0.04}, "gap_eV": {"r²SCAN+rVV10": 0.8, "HSE06-D3(BJ)": 1.18}, "dipole_e_Å": -0.26}]}, "structures": {"about": "Positions in Å of the reacting groups and the atoms that hold them, with the vacuum along +z. The slab is periodic in its plane, so two bonded atoms may be printed a cell apart. The minima and saddles are r²SCAN+rVV10's.", "the path's start": "Si11 8.42 7.57 14.86; Si12 10.78 7.57 15.44; Si23 7.69 5.58 13.85; Si24 11.25 5.81 13.90; Si27 7.70 9.56 13.85; Si28 11.25 9.33 13.90; P145 7.32 7.58 16.87; H146 7.55 6.48 17.71; H147 5.90 7.60 16.76; H148 7.58 8.68 17.71", "the saddle": "Si11 8.29 7.56 14.90; Si12 10.67 7.57 15.27; Si23 7.68 5.57 13.86; Si24 11.26 5.76 13.87; Si27 7.67 9.57 13.88; Si28 11.28 9.39 13.88; P145 8.28 7.42 17.18; H146 9.84 7.16 17.07; H147 7.17 6.93 17.92; H148 8.34 8.75 17.63", "the path's end": "Si11 8.18 7.57 15.09; Si12 10.58 7.57 15.11; Si23 7.68 5.63 13.88; Si24 11.25 5.71 13.84; Si27 7.68 9.52 13.88; Si28 11.25 9.43 13.84; P145 7.43 7.42 17.23; H146 11.17 7.57 16.48; H147 6.06 7.50 16.84; H148 7.53 8.82 17.46"}, "run_times": ["relaxations with the learned potential PET-MAD and D3(BJ) (144 atoms): 43 s on 8 vCPUs (AMD EPYC).", "r²SCAN+rVV10 relaxation in our DFT code, with the learned potential PET-MAD choosing the steps, 4 runs (144 to 148 atoms): 59 to 119 s each on 16 vCPUs (AMD EPYC, Intel Xeon).", "r²SCAN+rVV10 single point in our DFT code, with a search for lower electronic states, 7 runs (144 to 148 atoms): 162 to 253 s each on 16 vCPUs (AMD EPYC, Intel Xeon).", "search for the step's paths with the learned potential PET-MAD and D3(BJ), 2 runs (148 to 162 atoms): 3,071 to 4,379 s each on 16 vCPUs (AMD EPYC).", "r²SCAN+rVV10 relaxation of a molecule in our DFT code, with the learned potential PET-MAD choosing the steps, 2 runs (4 atoms): 12 to 22 s each on 8 vCPUs (AMD EPYC).", "r²SCAN+rVV10 single point of a molecule in our DFT code, with a search for lower electronic states (4 atoms): 16 s on 8 vCPUs (AMD EPYC).", "r²SCAN+rVV10 search for saddles and their ends in our DFT code, with the learned potential PET-MAD choosing the steps (148 atoms): 1,559 s on 16 vCPUs (AMD EPYC).", "rev-vdW-DF2 single point of a molecule in our DFT code, with a search for lower electronic states (4 atoms): 9 s on 8 vCPUs (AMD EPYC).", "RPBE single point of a molecule in our DFT code, with a search for lower electronic states (4 atoms): 6 s on 8 vCPUs (AMD EPYC).", "HSE06-D3(BJ) single point of a molecule in our DFT code, with a search for lower electronic states (4 atoms): 10 s on 8 vCPUs (AMD EPYC).", "rev-vdW-DF2 single point in our DFT code, with a search for lower electronic states (144 atoms): 74 s on 16 vCPUs (AMD EPYC).", "RPBE single point in our DFT code, with a search for lower electronic states (144 atoms): 69 s on 16 vCPUs (AMD EPYC).", "HSE06-D3(BJ) single point in our DFT code, with a search for lower electronic states (144 atoms): 21 s on one H200.", "rev-vdW-DF2 single points on 3 structures in our DFT code, with a search for lower electronic states (148 atoms): 277 s on 16 vCPUs (AMD EPYC).", "RPBE single points on 3 structures in our DFT code, with a search for lower electronic states (148 atoms): 193 s on 16 vCPUs (AMD EPYC).", "HSE06-D3(BJ) single points on 3 structures in our DFT code, with a search for lower electronic states (148 atoms): 62 s on one H200.", "r²SCAN+rVV10 force constants by finite differences in our DFT code, 4 runs (144 to 148 atoms): 396 to 1,040 s each on 16 vCPUs (AMD EPYC).", "r²SCAN+rVV10 force constants by finite differences in our DFT code (4 atoms): 36 s on 8 vCPUs (AMD EPYC)."]}